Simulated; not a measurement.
{"formula": "Ag2ZnGeS4", "space_group": "I-4", "property": "point defect", "of": {"defect": "Sr on Ag's site", "site": ["Ag", "2c", 0, 0.5, 0.25]}, "method": {"name": "r²SCAN supercell at one k-point, searched from several starting structures in PBEsol, corrected for its size, and set against HSE06's band edges", "program": "VASP 6.6.1, with our DFT code for the band edges and the permittivity, and pydefect 0.10.1 for the correction", "known_error": "Twenty donors' levels were 0.15 eV from measured ones on average, but the seven deeper than 0.1 eV were 0.4 off and the worst 1.4; formation energies were 0.5 eV off for Schottky and Frenkel pairs, nearly all in halides, and a like calculation of neutral oxygen vacancies was 0.8 eV off."}, "notes": ["Only the nearest neighbours are listed, so longer bonds may be left out.", "The remaining notes are on the crystal's structure and ground state.", "r²SCAN puts Cu's and Ag's filled d levels too high, so such a compound's gap is typically 0.6 to 1.1 eV too narrow, and can close."], "caution": "Some of these results are doubtful; see the notes after them.", "values": {"stable_charges": null, "transition_levels": null, "formation_energy_with_fermi_level_at_valence_band_top_eV": null, "formation_energy_with_fermi_level_in_mid_gap_eV": null}, "structure": {"cell": {"a": 5.743, "c": 10.414}, "sites": [["Ag", "2a", 0, 0, 0], ["Ag", "2c", 0, 0.5, 0.25], ["Zn", "2b", 0, 0, 0.5], ["Ge", "2d", 0, 0.5, 0.75], ["S", "8g", 0.2101, 0.2598, 0.6275]], "relaxed_in": "r²SCAN", "starting_structure": "a calculated one from the Materials Project"}, "ground_state": {"method": "r²SCAN", "program": "our DFT code", "energy_above_hull_meV_per_atom": 0, "magnetic_order": "none"}, "notes_on_the_results": {"notes": ["Charges from +1 to −1 were calculated, in a supercell of 48 atoms whose images lie 10.5 Å apart. There, at one mean-value k-point, away from Γ, VASP relaxed 13 defect structures with PBEsol, and then, with r²SCAN, the best at each charge that the defect held. A relaxation stops, often at its first step in the second functional, once it is predicted to gain under 4 meV more in the first or 8 meV in the second, and that gain is counted. One that runs out of steps may have up to 50 meV left. The size correction (after Kumagai and Oba) uses a static permittivity of 9.1 to 9.2 by axis. Of two sites it is on the one that is lowest at a charge of +1, by 0.34 eV in PBEsol. Its other charges were started only there, and on another site its levels may differ.", "The band edges are HSE06's, by our DFT code, 2.2 eV apart. Aligned by the mean electrostatic potential, HSE06's valence-band top lies 0.48 eV below r²SCAN's, and its conduction-band bottom 0.22 eV above r²SCAN's, whose gap is 1.45 eV with the supercell's settings. Unless it is said below, a deep level stays put while those edges move, so its depth changes by that edge's shift.", "The defect's levels aren't settled, since at a charge of −1 the whole cell rearranged. Started from the same rearrangement, the perfect supercell gains nothing that matters in PBEsol, so the rearrangement is the defect's own, and reaches too far for this cell.", "The study goes on without counting those runs of the defect, so none of the numbers below is settled. That leaves no calculated state at a charge of −1, though one there may be stable. It may lie far lower, so any formation energy below may be far too high, and any charge beyond those that were calculated is a guess. As the Fermi level rises through the gap, the defect's charge goes from +1 to 0. (+1/0) is shallow: no deeper state of its electron was found, and a hydrogen-like model with a calculated band mass of 0.2 free-electron masses binds it by roughly 0.032 eV.", "At a charge of +1, it has 4 S at 2.82 Å, where Ag had 4 S at 2.57 Å.", "Formation energy, not settled: 1.02 eV with the Fermi level in mid-gap (−0.06 eV at the valence-band top and 2.06 eV at the conduction-band bottom), under the conditions of growth that favour the defect most, with chemical potentials, counted from the elements at 0 K, of −4.54 eV for Sr and −0.03 eV for Ag, in equilibrium with elemental Ge, solid ZnS from the Materials Project, solid Sr₂Ge₂S₅ (structure by analogy) and solid SrAg₂GeS₄ from OQMD. Where the energy is below zero, the defect would form until it had moved the Fermi level.", "These further numbers aren't settled. A state at a charge of −1 isn't counted, since the whole cell rearranged. If it is counted, then by r²SCAN's own states, at +1, 0 and −1, (+1/−1) lies 0.20 eV below the conduction-band bottom."]}, "run_times": {"this_property": ["Our DFT code, r²SCAN single point (8 atoms, 4×4×4 k-mesh): 9 s on 4 vCPUs (Intel Xeon Platinum 8375C).", "Our DFT code, HSE06 single point with band energies (8 atoms, 5×5×5 k-mesh, bands at 2 k-points): 73 s on 16 vCPUs (AMD EPYC).", "Our DFT code, r²SCAN single point with band energies (8 atoms, 5×5×5 k-mesh, bands at 4 k-points): 8 s on 4 vCPUs (AMD EPYC).", "Our DFT code, r²SCAN DFPT Γ-point phonons, permittivity and Born charges with their ground state (8 atoms, 128 k-points, further k-points of its own for the field's response): 2.9 min on 4 vCPUs (Intel Xeon Platinum 8375C).", "pydefect, finite-size charge corrections, 18 runs: 2 to 3 s each on 4 vCPUs, summing to 39 s.", "Its runs, timed or not, include those on the perfect crystal, and any on an element, but not those behind its hull of competing phases."]}}